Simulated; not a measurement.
{"what": "The passage of one Ru atom through monolayer h-BN with a single N vacancy.", "series": ["Metals through monolayer h-BN with a single N vacancy (the metal changes)", "Ru through openings in monolayer h-BN (the opening changes)"], "method": "Plane-wave PAW DFT in our DFT code, with a smooth cutoff about 510 eV, Gaussian smearing of 0.01 eV, a dipole correction and a search for lower electronic states at each minimum and top. Structures, and every value that names no other method, are from r²SCAN+rVV10 on Γ alone, at its own lattice constant. The values of HSE06+rVV10, rev-vdW-DF2, RPBE are single points at those structures, and not their own minima or saddles. HSE06's rVV10 has our DFT code's own fitted damping. RPBE has no dispersion. The periodic cell is neutral, with one guest, and the sheet free-standing, with no substrate, metal film or field. Energies are static, with no zero-point or thermal terms, and with collinear spin and no spin–orbit coupling.", "search": "The learned potential PET-MAD-S 1.6 proposed the structures: it dropped the atom on up to ten spots of each face (or of one, where they're alike) and put it at 16 random places in the sheet, all within 2.3 Å of the defect's middle, and relaxed 15 ways through, of which 1 had its minima relaxed in DFT. The minima and tops given here were then relaxed in r²SCAN+rVV10, with every atom free and the cell fixed, the tops by a climbing elastic band. The atom was also dropped into the widest channel in r²SCAN+rVV10 itself. The path is the lowest over all those hops, which may be joined through copies by symmetry. Hops that looked far lower than the highest weren't climbed. No path was tried on which the atom stays behind in place of one of the sheet's, so a lower route may exist.", "lab_check": "The barriers are unchecked, as we found no measured one for a metal's passage through a known opening. Against related measurements, mostly on supported sheets or bulk crystals, r²SCAN+rVV10 missed two of our marks. Taking a top under the free atom's energy plus 0.3 eV as passable, it gave 4 of 5 reported outcomes (3 of them inferred with DFT's help), but not the only one that was blocked, Au at bilayer silica. For K on graphene it gave a binding 46% (0.46 eV) stronger, and a height just over 7% lower, than those on graphite, against marks of 25% and 7%. It met our marks on 6 bond lengths in graphene's holes (1.2% off on average; 4 are EXAFS fits of N-doped carbon powders) and on adatoms' sites and magnetism (5 of 6 right, but not Co's site).", "known_errors": "The search can miss a lower path or minimum. A second one, with other random starts and twice the effort, moved 5 of 58 random cases' barriers by over 0.1 eV: one down by 0.4 eV (53%), and four up by 8 to 14%. Another learned potential led DFT to a barrier over 0.1 eV lower in 2 of 27 (by 4 to 5%), and to such a deeper minimum in 1 of 28 (by 7% of its binding). Cells about twice as large moved 10 barriers by 0.05 eV on average (1.5% of their mean, but 45% of the smallest), and their binding energies by up to 7%, though the cases that depend most on the k-mesh weren't among them. In 4 cases VASP, on the same structures, differed by up to 0.02 eV in the barrier (at most 8%) and up to 0.13 eV in the binding energy (29% of that one).", "definitions": "A minimum counts if the guest has pulled none of the sheet's atoms from its place and lies within 3.1 Å of the defect's axis, or else only where no other was found. A landing is the lowest such one that an atom dropped from that side relaxed into, which can lie within the sheet, or at which the proposed paths stopped at over 0.5 Å from the middle on that side, if the way from there has the same top. A barrier is the path's top over that landing, so it leaves out the energy to get away again afterwards. The binding energy is the free atom's and the empty sheet's, less that of the deepest minimum that counts, which needn't lie on the path. A height is over the sheet's middle plane, as that lies about the atom. The solid metal is hcp Ru.", "empty_sheet": {"cell": "B36N35", "unstrained_lattice_constant_A": 2.499, "faces_are_alike": false, "widest_straight_channel_radius_to_the_nuclei_A": 1.39, "buckling_A": 0.49, "cell_moment_muB": {"r²SCAN+rVV10": 1.0, "HSE06+rVV10": 1.0, "rev-vdW-DF2": 1.0, "RPBE": 1.0}, "highest_filled_and_lowest_empty_level_from_the_upper_vacuum_eV": {"r²SCAN+rVV10": [-3.67, -2.22], "HSE06+rVV10": [-3.92, -2.13]}, "about": "This is the lowest form that was found from starts near the plain cut. One whose atoms have hopped to other sites could be lower.", "largest_move_as_the_opening_relaxed_A": 0.35}, "free_atom_moment_muB": {"r²SCAN+rVV10": 4.0, "HSE06+rVV10": 4.0, "rev-vdW-DF2": 4.0, "RPBE": 4.0}, "outcome": "In r²SCAN+rVV10 the opening holds the atom 5.3 eV more tightly than the perfect sheet does, so getting away costs more than passing.", "energies": {"barrier_from_above_eV": {"r²SCAN+rVV10": 3.98, "HSE06+rVV10": 4.06, "rev-vdW-DF2": 3.9, "RPBE": 4.09}, "barrier_from_below_eV": {"r²SCAN+rVV10": 3.98, "HSE06+rVV10": 4.06, "rev-vdW-DF2": 3.9, "RPBE": 4.09}, "binding_energy_eV": {"r²SCAN+rVV10": 6.19, "HSE06+rVV10": 5.98, "rev-vdW-DF2": 6.46, "RPBE": 5.56}, "top_over_the_free_atom_eV": {"r²SCAN+rVV10": -2.21, "HSE06+rVV10": -1.92, "rev-vdW-DF2": -2.56, "RPBE": -1.47}, "deepest_minimum_over_the_solid_metal_eV": {"r²SCAN+rVV10": 0.48}, "top_over_the_solid_metal_eV": {"r²SCAN+rVV10": 4.46}, "deepest_minimum_over_an_adatom_on_the_perfect_sheet_eV": {"r²SCAN+rVV10": -5.3, "HSE06+rVV10": -5.17, "rev-vdW-DF2": -5.31, "RPBE": -5.21}, "top_over_an_adatom_on_the_perfect_sheet_eV": {"r²SCAN+rVV10": -1.33, "HSE06+rVV10": -1.12, "rev-vdW-DF2": -1.41, "RPBE": -1.12}}, "agreement": {"barrier_from_above": "The 4 functionals span 0.19 eV (5% of r²SCAN+rVV10's value), and agree on the sign.", "binding_energy": "The 4 functionals span 0.90 eV (15% of r²SCAN+rVV10's value), and agree on the sign.", "top_over_the_free_atom": "The 4 functionals span 1.09 eV (49% of r²SCAN+rVV10's value), and agree on the sign."}, "rates": {"about": "log₁₀ of the passages a second of an atom at the upper landing, by Arrhenius's law with an assumed, and not calculated, attempt frequency of 10¹³ per second. It leaves out getting away on the far side, and the atom's leaving by easier ways.", "at_100_C": {"r²SCAN+rVV10": -40.8, "HSE06+rVV10": -41.8, "rev-vdW-DF2": -39.7, "RPBE": -42.2, "spread_in_decades": 2.6}, "at_400_C": {"r²SCAN+rVV10": -16.8, "HSE06+rVV10": -17.4, "rev-vdW-DF2": -16.2, "RPBE": -17.6, "spread_in_decades": 1.4}}, "landing_from_above": {"height_A": 1.53, "nearest_neighbours_A": {"B": [1.97, 1.97, 2.04]}, "guest_hirshfeld_moment_muB": 0.93, "guest_bader_charge_e": -0.45, "largest_move_of_a_sheet_atom_A": 1.01, "cell_moment_muB": {"r²SCAN+rVV10": 1.0, "HSE06+rVV10": 1.0, "rev-vdW-DF2": 1.0, "RPBE": 1.0}, "highest_filled_and_lowest_empty_level_from_the_upper_vacuum_eV": {"r²SCAN+rVV10": [-4.53, -3.46], "HSE06+rVV10": [-5.24, -2.76]}}, "landing_from_below": {"height_A": -1.53, "nearest_neighbours_A": {"B": [1.97, 1.97, 2.04]}, "guest_hirshfeld_moment_muB": 0.93, "guest_bader_charge_e": -0.45, "largest_move_of_a_sheet_atom_A": 0.82, "cell_moment_muB": {"r²SCAN+rVV10": 1.0, "HSE06+rVV10": 1.0, "rev-vdW-DF2": 1.0, "RPBE": 1.0}, "highest_filled_and_lowest_empty_level_from_the_upper_vacuum_eV": {"r²SCAN+rVV10": [-4.89, -3.82], "HSE06+rVV10": [-5.63, -3.14]}}, "top_of_the_path": {"height_A": 0.05, "nearest_neighbours_A": {"B": [1.82, 1.82, 1.82]}, "guest_hirshfeld_moment_muB": 0.74, "guest_bader_charge_e": -1.12, "largest_move_of_a_sheet_atom_A": 1.04, "cell_moment_muB": {"r²SCAN+rVV10": 1.0, "HSE06+rVV10": 1.0, "rev-vdW-DF2": 1.0, "RPBE": 1.0}, "highest_filled_and_lowest_empty_level_from_the_upper_vacuum_eV": {"r²SCAN+rVV10": [-4.56, -3.18], "HSE06+rVV10": [-5.12, -2.76]}, "energy_of_bending_the_sheet_alone_eV": 4.18}, "path": {"about": "From above to below, in r²SCAN+rVV10. Energies count from the landing from above, and the images' include the smearing's entropy.", "steps": [{"minimum_eV": 0.0, "height_A": 1.53, "nearest_neighbours_A": {"B": [1.97, 1.97, 2.04]}}, {"hop": "climbed", "top_eV": 3.98, "images_height_A": [1.53, 1.48, 1.38, 1.18, 0.05, -1.23, -1.53], "images_eV": [0.0, 0.14, 0.61, 1.43, 3.98, 0.91, 0.0], "images_cell_moment_muB": [1.0, 1.0, 1.0, 1.0, 1.0, 1.0, 1.0]}, {"minimum_eV": 0.0, "height_A": -1.53, "nearest_neighbours_A": {"B": [1.97, 1.97, 2.04]}}], "crosses_this_far_from_the_axis_A": 0.0}, "structures": {"about": "Cartesian positions in Å, from r²SCAN+rVV10, of the guest and of 24 of the sheet's atoms about its way.", "cell": [[14.996, 0.0, 0.0], [-7.498, 12.987, 0.0], [0.0, 0.0, 14.0]], "empty": ["B -1.09 0.70 0.12", "B -2.47 2.87 -0.01", "N -1.21 2.15 -0.03", "B 1.24 -3.60 -0.13", "B 0.00 -1.43 -0.35", "N 1.23 -2.14 -0.17", "B 1.09 0.70 0.12", "N 2.39 0.00 0.14", "B 0.00 2.91 -0.05", "N 1.21 2.15 -0.03", "N 0.00 4.34 -0.08", "B 2.47 -1.44 0.01", "N 3.73 -2.16 0.04", "B 3.68 0.71 0.12", "B 2.47 2.87 -0.01", "N 3.72 2.15 0.07", "N -3.73 -2.16 0.03", "B -3.68 0.71 0.12", "N -2.39 0.00 0.14", "N -3.72 2.15 0.07", "B -1.24 -3.60 -0.13", "N 0.00 -4.33 -0.15", "B -2.47 -1.44 0.00", "N -1.23 -2.14 -0.17"], "landing_from_above": ["Ru -0.06 -0.03 1.88", "B -1.35 0.81 0.64", "B -2.51 2.90 0.06", "N -1.27 2.20 0.27", "B 1.26 -3.62 0.06", "B 0.03 -1.57 0.65", "N 1.27 -2.20 0.26", "B 1.30 0.75 0.57", "N 2.51 0.00 0.24", "B -0.01 2.90 0.20", "N 1.25 2.17 0.26", "N 0.00 4.33 0.01", "B 2.51 -1.45 0.18", "N 3.75 -2.17 0.00", "B 3.75 0.72 0.05", "B 2.50 2.89 0.07", "N 3.75 2.16 0.02", "N -3.74 -2.16 0.03", "B -3.75 0.73 0.07", "N -2.52 0.01 0.28", "N -3.75 2.17 0.02", "B -1.25 -3.61 0.10", "N 0.00 -4.34 0.04", "B -2.49 -1.44 0.22", "N -1.25 -2.18 0.31"], "landing_from_below": ["Ru -0.06 -0.03 -1.88", "B -1.35 0.81 -0.65", "B -2.51 2.90 -0.06", "N -1.27 2.20 -0.27", "B 1.26 -3.62 -0.06", "B 0.03 -1.57 -0.65", "N 1.27 -2.20 -0.27", "B 1.30 0.75 -0.57", "N 2.51 0.00 -0.25", "B 0.00 2.90 -0.20", "N 1.25 2.17 -0.26", "N 0.00 4.33 -0.01", "B 2.51 -1.45 -0.19", "N 3.75 -2.17 0.00", "B 3.75 0.72 -0.06", "B 2.50 2.89 -0.07", "N 3.75 2.16 -0.02", "N -3.74 -2.16 -0.03", "B -3.75 0.73 -0.08", "N -2.52 0.01 -0.29", "N -3.75 2.17 -0.03", "B -1.25 -3.61 -0.10", "N 0.00 -4.34 -0.04", "B -2.49 -1.44 -0.22", "N -1.25 -2.18 -0.30"], "top_of_the_path": ["Ru 0.00 0.00 -0.52", "B -1.56 0.90 -0.78", "B -2.55 2.96 -0.22", "N -1.34 2.32 -0.62", "B 1.29 -3.69 -0.22", "B 0.00 -1.80 -0.78", "N 1.34 -2.32 -0.62", "B 1.56 0.90 -0.78", "N 2.67 0.00 -0.62", "B 0.00 2.95 -0.48", "N 1.34 2.32 -0.62", "N 0.00 4.35 -0.13", "B 2.56 -1.48 -0.49", "N 3.77 -2.18 -0.13", "B 3.84 0.73 -0.22", "B 2.55 2.96 -0.22", "N 3.78 2.18 -0.10", "N -3.77 -2.18 -0.13", "B -3.84 0.73 -0.22", "N -2.67 0.00 -0.62", "N -3.78 2.18 -0.09", "B -1.29 -3.69 -0.22", "N 0.00 -4.37 -0.10", "B -2.56 -1.48 -0.48", "N -1.34 -2.32 -0.62"]}, "run_times": ["relaxation with r²SCAN+rVV10 in our DFT code (2 atoms): 4 s on 8 vCPUs (AMD EPYC).", "starting structures, relaxed by the learned potential PET-MAD-S 1.6 (71 atoms): 65 s on 4 vCPUs (AMD EPYC).", "r²SCAN+rVV10 relaxations in our DFT code, with searches for lower electronic states, 19 runs (71 to 72 atoms): 61 to 251 s each on 16 vCPUs (AMD EPYC, Intel Xeon).", "a search for resting places and paths, by the learned potential PET-MAD-S 1.6 (72 atoms): 484 s on 8 vCPUs (Intel Xeon).", "r²SCAN+rVV10 climbing elastic band in our DFT code, with a search for lower electronic states at its top (72 atoms): 606 s on 16 vCPUs (AMD EPYC).", "single points in our DFT code, with searches for lower electronic states, by r²SCAN+rVV10, rev-vdW-DF2, RPBE, 5 runs (1 to 72 atoms): 44 to 148 s each on 16 vCPUs (AMD EPYC).", "HSE06+rVV10 single point in our DFT code, started from r²SCAN+rVV10's, with searches for lower electronic states, 5 runs (1 to 72 atoms): 16 to 26 s each on one H200.", "single points in our DFT code, with searches for lower electronic states, by r²SCAN+rVV10 (71 atoms): 70 s on 16 vCPUs (AMD EPYC).", "r²SCAN+rVV10 relaxation of the solid metal in our DFT code (2 atoms): 12 s on 8 vCPUs (AMD EPYC)."]}